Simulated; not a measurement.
{"formula": "Fe3ZnC", "space_group": "R-3m", "property": "magnetic ground state among collinear orders", "method": {"name": "r²SCAN", "program": "dft", "known_error": "On metals of V to Ni other than oxides and halides in our tests, it told rightly whether a magnet has a net moment or is an antiferromagnet in 82 of 96, made strong magnets' net moments 14% too large on average, and gave moments to 13 of 22 that have no magnetic order."}, "notes": ["The moments are spins alone, and a site's is that within a sphere whose radius is about 0.4 of its atom's shortest bond.", "r²SCAN puts the magnetic metals Cr, Fe and Co too low in energy beside many of their compounds, so one that has been made can seem unstable, most of all where that element is among its competing phases.", "r²SCAN can give a metal moments that are too large, or that the real one lacks, and can choose the wrong order."], "caution": "Some of these results are doubtful; see the notes after them.", "structure": {"cell": {"a": 5.298, "c": 6.99}, "sites": [["Fe", "9d", 0.5, 0, 0.5], ["Zn", "3b", 0, 0, 0.5], ["C", "3a", 0, 0, 0]], "relaxed_in": "r²SCAN", "starting_structure": "a calculated one from the Materials Project"}, "values": {"magnetic_order": "antiferromagnetic", "kind_of_order_is_decided_in_this_method": true, "net_moment_μB_per_formula_unit": 0.0, "site_moments_μB": {"Fe": [2.42, -2.42]}, "list_of_orders": [{"order": "the ground state's order (spins opposed in half of the Fe–Fe pairs at 2.69 Å and all of the bridged Fe–Fe pairs at 3.81 Å)", "energy_meV_per_magnetic_atom": -59}, {"order": "parallel spins", "energy_meV_per_magnetic_atom": 0}, {"order": "spins opposed in half of the Fe–Fe pairs at 2.69 Å and 2/3 of the bridged Fe–Fe pairs at 3.81 Å", "energy_meV_per_magnetic_atom": 25}]}, "ground_state": {"method": "r²SCAN", "program": "dft", "energy_above_hull_meV_per_atom": 97}, "notes_on_the_results": {"notes": ["By their coarse meshes of k-points, the list's energies can be several meV off.", "The crystal's relaxation began in space group Pm-3m with 5 atoms in the primitive cell, and didn't keep that symmetry.", "Spins are parallel out to 2.65 Å, and opposed in all of the Fe–Fe pairs at 2.79 Å and in all at 3.85 Å. The spins form alternating (001) layers, 2.3 Å apart. In the usual cubic axes of the undistorted crystal, they are (111) layers.", "This is the lowest state found from 12 collinear starts. The list's distances and energies, per Fe, are from rougher runs with fewer k-points, on the structure relaxed from parallel spins. With the two compared states relaxed and with the full k-points, this state lies 96 meV per Fe below parallel spins. The list leaves out further states, from +37 up."]}}